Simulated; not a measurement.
{"formula": "Sr2GaSbS5", "space_group": "Cmc2_1", "property": "Bader charges", "method": {"name": "r²SCAN, with Bader's analysis of the density", "program": "our DFT code", "known_error": "In our tests on over 100 crystals, our DFT code's and VASP's mean charges of an element differed by 0.01 e in the median, and by about 0.3 e at most, in perchlorates, where our DFT code's match a calculation with all the electrons."}, "notes": ["Sites are numbered by element in the order of the structure's list, and are given only where an element's atoms differ by 0.05 e or more.", "A Bader charge is not an oxidation state: in a salt it's usually smaller, and in an alloy it also counts how the atoms share the space.", "Our own script averages the atoms' charges, and gives any maximum of the density on a bond between two like atoms of a non-metal or metalloid to those atoms.", "The values leave out spin–orbit coupling.", "The remaining notes are on the crystal's structure and ground state.", "The gap in r²SCAN is typically 20 to 30% too narrow, by our tests."], "values": {"mean_charges_e": {"Sr": 1.56, "Ga": 1.27, "Sb": 1.28, "S": -1.13}, "charges_of_unlike_sites_e": {"S1": -1.04, "S2": -1.12, "S3": -1.08, "S4": -1.19, "S5": -1.24}, "mean_basin_volumes_Å3": {"Sr": 18.7, "Ga": 12.5, "Sb": 21.1, "S": 29.4}}, "structure": {"cell": {"a": 3.949, "b": 17.59, "c": 12.548}, "sites": [["Sr", "4a", 0, 0.1132, 0], ["Sr", "4a", 0, 0.1268, 0.3528], ["Ga", "4a", 0, 0.452, 0.2653], ["Sb", "4a", 0, 0.202, 0.6461], ["S", "4a", 0, 0.0153, 0.6749], ["S", "4a", 0, 0.2858, 0.0006], ["S", "4a", 0, 0.3249, 0.3078], ["S", "4a", 0, 0.3405, 0.6745], ["S", "4a", 0, 0.4917, 0.9253]], "relaxed_in": "r²SCAN", "starting_structure": "a calculated one from the Alexandria database"}, "ground_state": {"method": "r²SCAN", "program": "our DFT code", "energy_above_hull_meV_per_atom": 31, "magnetic_order": "none"}, "run_times": {"this_property": ["Our DFT code, r²SCAN single point with Bader charges (18 atoms, 120 k-points): 41 s on 4 vCPUs (AMD EPYC)."]}}